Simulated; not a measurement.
{"formula": "ZnGa2Se3S", "space_group": "P1", "property": "dielectric response", "method": {"name": "r²SCAN perturbation theory, at 0 K", "program": "dft", "known_error": "In our tests against measurements, in r²SCAN, electronic permittivities of main-group and closed-shell compounds were typically 4% too high (65 crystals), and static ones under 20 were 4% off (85, mostly measured at room temperature)."}, "notes": ["The indices and the reflectance, at normal incidence, hold well below the gap and above the vibrations, and the polarisability is by Clausius and Mossotti's relation. A single permittivity is a mean over directions, and the single index and the reflectance follow from the mean electronic permittivity. The principal indices are listed lowest first, and the birefringence is their spread.", "Tensors have x along a and y in the plane of a and b, and a Born tensor is that of the atom at its site's listed position, with a row for each direction of the field. An element's sites are numbered in the structure's order.", "The listed frequencies are harmonic, at Γ and transverse, with each degenerate set given once. Stability away from Γ wasn't calculated.", "The static permittivity is for a cell that keeps its shape, so it leaves out any part from a piezoelectric strain.", "The remaining notes are on the crystal's structure and ground state.", "The gap in r²SCAN is typically 20 to 30% too narrow, by our tests."], "caution": "Some of these results are doubtful; see the notes after them.", "values": {"static_permittivity": 9.52, "electronic_permittivity": 6.43, "ionic_permittivity": 3.09, "refractive_index": 2.54, "principal_refractive_indices": [2.52, 2.527, 2.559], "birefringence": 0.038, "reflectance_below_the_gap": 0.189, "electronic_polarisability_Å3_per_formula_unit": 25.2, "static_permittivity_tensor": [[9.38, -0.13, 0.13], [-0.13, 9.31, -0.07], [0.13, -0.07, 9.86]], "electronic_permittivity_tensor": [[6.39, 0, -0.02], [0, 6.37, 0.06], [-0.02, 0.06, 6.53]], "born_charges_e": [{"site": "Zn", "mean": 2.07, "tensor": [[2.17, -0.35, -0.01], [0.31, 2.23, -0.02], [-0.04, -0.04, 1.8]]}, {"site": "Ga1", "mean": 2.65, "tensor": [[2.73, 0.54, 0.03], [-0.6, 2.66, 0.01], [0.06, 0.03, 2.55]]}, {"site": "Ga2", "mean": 2.64, "tensor": [[2.39, -0.19, -0.01], [0.22, 2.4, 0], [0.05, -0.03, 3.13]]}, {"site": "Se1", "mean": -1.74, "tensor": [[-1.84, -0.4, -0.43], [-0.37, -1.6, 0.3], [-0.46, 0.38, -1.77]]}, {"site": "Se2", "mean": -1.75, "tensor": [[-1.63, 0.4, -0.45], [0.41, -1.86, -0.51], [-0.39, -0.42, -1.75]]}, {"site": "Se3", "mean": -1.77, "tensor": [[-1.64, 0.41, 0.31], [0.42, -1.87, 0.54], [0.26, 0.41, -1.79]]}, {"site": "S", "mean": -2.1, "tensor": [[-2.18, -0.41, 0.56], [-0.38, -1.96, -0.32], [0.52, -0.33, -2.17]]}], "infrared_active_frequencies_cm-1": [85, 90, 97, 109, 117, 134, 166, 194, 197, 210, 219, 234, 238, 250, 253, 256, 321, 335], "permittivity_that_each_adds": [0.11, 0.12, 0.01, 0.01, 0.01, 0.27, 0.09, 0.28, 0.16, 0.13, 0.15, 0.38, 0.39, 0.19, 0.14, 0.15, 0.2, 0.3], "other_optical_frequencies_cm-1": [], "highest_polar_longitudinal_frequency_cm-1": 361}, "structure": {"cell": {"a": 5.497, "b": 5.516, "c": 6.636, "alpha": 114.56, "beta": 113.7, "gamma": 90.62}, "sites": [["Zn", "1a", 0, 0, 0], ["Ga", "1a", 0.5117, 0.5116, 0.0023], ["Ga", "1a", 0.7547, 0.2665, 0.51], ["Se", "1a", 0.1374, 0.1189, 0.7362], ["Se", "1a", 0.3802, 0.8766, 0.2702], ["Se", "1a", 0.8995, 0.4077, 0.2699], ["S", "1a", 0.6274, 0.6269, 0.7513]], "relaxed_in": "r²SCAN", "starting_structure": "a calculated one from the Open Quantum Materials Database"}, "ground_state": {"method": "r²SCAN", "program": "dft", "energy_above_hull_meV_per_atom": 4, "magnetic_order": "none"}, "notes_on_the_results": {"notes": ["The k-mesh may be coarse for the vibrations. It wasn't refined further, since a small error in their forces would change the static permittivity by under 4%.", "Of the 3.09 that the ions add to the mean permittivity, 0.39 comes from the vibration at 238 cm⁻¹ (kinetic energy 53% Ga and 47% Se), 0.38 from that at 234 cm⁻¹ (51% Se and 47% Ga) and 0.30 from that at 335 cm⁻¹ (82% S and 17% Ga). The lowest vibration that adds 0.1 or more is at 85 cm⁻¹ (52% Se, 28% Zn and 17% Ga), and adds 0.11. The polar vibrations' mean frequency, weighted by what each adds and taken over inverse squares, is 180 cm⁻¹.", "The lowest optical vibration's kinetic energy is 52% Se, 28% Zn and 17% Ga, and the highest one's 82% S and 17% Ga."]}, "run_times": {"this_property": ["r²SCAN DFPT Γ-point phonons, permittivity and Born charges with their ground state (7 atoms, 100 k-points, further k-points of its own for the field's response): 63 s on 16 vCPUs (AMD EPYC)."]}}